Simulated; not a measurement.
{"formula": "YScP", "space_group": "I4/mmm", "property": "optical response and colour of a metal", "method": {"name": "r²SCAN", "program": "dft", "known_error": "In our tests on 21 metals, its reflectance near 633 nm missed the measured one by 4 percentage points in the median, but by 19 to 28 in copper, TiN and AuAl₂, and in an earlier test by 38 in VN."}, "notes": ["The spectrum is that of independent particles, without local fields or spin–orbit coupling. The free electrons' damping isn't calculated, but taken as 0.1 eV. The transitions between bands are smeared by 0.1 eV, and their lifetimes, which would smooth peaks and dips, are left out.", "A reflectance is a flat surface's at normal incidence, and the colour is that of its mirror reflection in daylight. They and ε are means over polarisations. The film is free-standing and has that mean ε, and the sunlight is AM1.5G. The sphere is far smaller than the wavelength, and a value for a range is a mean over photon energy. The dip is the lowest clear local minimum from 390 to 750 nm, and its place is only rough.", "These are the figures of the magnetic order that is given, and can change much with that order. The plasma energy and colour can be far off if the moments are false.", "The lowest plasmon is taken as the first energy at which ε₁ rises through zero with an ε₂ under 2, or under 5 if that zero is sharp. The strongest peak of energy loss can lie far higher. Over 8 eV ε₁ often grazes zero, so the plasmon can be many eV wide, and another zero could have counted. Its energy hasn't been tested against measurement.", "The remaining notes are on the crystal's structure and ground state.", "r²SCAN can give a metal moments that are too large, or that the real one lacks, and can choose the wrong order."], "structure": {"cell": {"a": 4.052, "c": 15.362}, "sites": [["Y", "4e", 0, 0, 0.1789], ["Sc", "4c", 0, 0.5, 0], ["P", "4e", 0, 0, 0.3725]], "relaxed_in": "r²SCAN", "starting_structure": "a calculated one from the Alexandria database"}, "values": {"unscreened_plasma_energy_of_free_electrons_eV": 3.02, "least_unscreened_plasma_energy_over_polarisations_eV": 2.4, "polarisation_of_plasmon_and_onset": "across c", "lowest_plasmon_eV": 15.93, "interband_onset_eV": null, "reflectance_percent": {"450 nm": 34, "550 nm": 34, "633 nm": 38, "650 nm": 38}, "permittivity_at_633_nm": {"ε1": 3.9, "ε2": 10}, "dip_in_reflectance": {"wavelength_nm": 480, "reflectance_percent": 32}, "interband_ε2": {"0.5 eV": 20, "0.75 eV": 16, "1 eV": 17, "1.25 eV": 15, "1.5 eV": 14, "2 eV": 10, "3 eV": 10, "5 eV": 9.9}, "colour_CIELAB": {"L*": 66, "a*": 4, "b*": 2, "C*": 4}, "sunlight_absorbed_by_an_opaque_piece_percent": 57, "daylight_through_a_10_nm_film_percent": 44, "width_of_hyperbolic_range_eV": 0.0, "absorption_of_a_small_sphere_in_water_um2_per_um3": {"400 to 700 nm": 15, "700 to 1350 nm": 8.5}, "mean_interband_ε2_from_800_to_2500_nm": 16}, "ground_state": {"method": "r²SCAN", "program": "dft", "energy_above_hull_meV_per_atom": 59, "magnetic_order": "ferromagnetic"}, "notes_on_the_results": {"notes": ["The free electrons' plasma energy is 3.02 eV (3.3 across c and 2.4 along c). The plasmon is given for light polarised across c, where the crystal conducts best. That polarisation's ε₁ first rises through zero at 1.04 eV, but with an ε₂ of 15 that is too damped to count as a plasmon. The lowest zero that is sharp, or has little loss, is the plasmon at 15.93 eV.", "Up to 8 eV, the mean ε₂ of the transitions between bands has local peaks of 11 at 3.4 eV and 9.9 at 4.9 eV. For light polarised across c, the ε₂ of the transitions between bands is already over 1 at 0.3 eV, the lowest energy that is looked at, so no onset is given. A clear window, in which it stays under 1 just above the plasmon, is looked for only where the plasmon lies under 5 eV.", "The absorption of a small sphere of it in water has no strong, clear peak between 0.5 and 5 eV, but rises to 45 μm² per μm³ by 5 eV. The sphere's plasmon needs ε₁ near −3.5 and a small ε₂.", "From 5.11 eV to 7.23 eV, ε₁ is negative for one polarisation and positive for another, and that is the widest of several such stretches. But to count as hyperbolic it has to be larger in size than ε₂ in both, and no such range is 0.05 eV wide. Within that stretch it comes nearest at 6.80 eV, where ε is −1.8 + 7.0i across c and 1.3 + 6.2i along c."]}, "run_times": {"this_property": ["r²SCAN single point with independent-particle optics (6 atoms, 784 k-points, 392-point k-mesh for the optics, 87 bands, k·p interpolation between the k-points, spin-polarised): 82 s on 4 vCPUs (AMD EPYC)."]}}